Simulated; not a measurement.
{"formula": "Ca2PtAu", "space_group": "Fm-3m", "property": "plasma frequency and Fermi velocity", "method": {"name": "r²SCAN", "program": "The DFT code and BoltzTraP2 26.3.1", "known_error": "In our tests on 28 metals, its plasma frequencies missed the measured ones by 13% in the median and were mostly too high, most of all in the magnets Fe and FeSn, at 1.7 and 2.6 times the measured."}, "notes": ["BoltzTraP2 interpolated the bands from 84 irreducible k-points. The sums over the Fermi surface are at 300 K, without spin–orbit coupling. The plasma frequency is Drude's, unscreened. All electrons are taken to have one mean free path λ, which isn't calculated. Correlations that make electrons heavier are left out."], "caution": "The crystal's structure or ground state is in some doubt; see the notes after the results.", "structure": {"cell": {"a": 7.073}, "sites": [["Ca", "8c", 0.25, 0.25, 0.25], ["Pt", "4a", 0, 0, 0], ["Au", "4b", 0.5, 0.5, 0.5]], "relaxed_in": "r²SCAN", "starting_structure": "a calculated one from the Alexandria database"}, "values": {"plasma_frequency_eV": 5.85, "rms_fermi_velocity_1e5_m_per_s": 7.29, "resistivity_times_mean_free_path_1e-16_ohm_m2": 11.8}, "ground_state": {"method": "r²SCAN", "program": "dft", "energy_above_hull_meV_per_atom": 45, "magnetic_order": "none"}, "notes_on_the_results": {"notes": ["On their own k-mesh, these sums have 0.55 states per eV and atom at the Fermi level.", "The remaining notes are on the crystal's structure and ground state.", "The crystal lies 45 meV per atom above another structure of this formula, one from Alexandria in space group P2_1/m."]}, "run_times": {"this_property": ["r²SCAN single point with band energies, 3 runs (4 atoms, 8×8×8 k-mesh): from 12 s (bands at 35 k-points) to 20 s (bands at 320 k-points) on 4 vCPUs (Intel Xeon), summing to 44 s.", "BoltzTraP2, band interpolation and Boltzmann transport, 2 runs (4 atoms, 3 bands): 9 s (35 irreducible k-points) and 9 s (84 irreducible k-points) on 4 vCPUs (AMD EPYC).", "Together these used 4.1 vCPU-minutes."]}}